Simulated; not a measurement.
{"formula": "C6H16Br4Cu2N2", "space_group": "P2_1/c", "property": "band gap under pressure", "method": {"name": "r²SCAN+rVV10, from cells of slightly less and more volume with the shape and atoms relaxed, at 0 K", "program": "dft", "known_error": "In our tests of r²SCAN on nine mostly stiff crystals without moments, the gap's dE/d ln V was on average 1.0 eV from the measured one and its dE/dP 7 meV per GPa, though a soft crystal's error per GPa can be many times that."}, "notes": ["Its molecules, chains or layers are only weakly bound to one another, so the modulus, and any slope per GPa, is rough.", "The remaining notes are on the crystal's structure and ground state.", "r²SCAN binds monovalent Cu in halides too weakly against divalent Cu and the metal, by 0.3 to 0.5 eV for each Cu atom in our tests against measurement. So it makes the real CuCl, CuBr and CuI unstable, and halides with less Cu too stable.", "r²SCAN+rVV10 puts Cu's and Ag's filled d levels too high, so such a compound's gap is typically 0.6 to 1.1 eV too narrow, and can close."], "structure": {"cell": {"a": 8, "b": 7.673, "c": 11.877, "beta": 117.08}, "sites": [["N", "4e", 0.1717, 0.0918, 0.0377], ["H", "4e", 0.0127, 0.5996, 0.6546], ["H", "4e", 0.0571, 0.7481, 0.4871], ["H", "4e", 0.1089, 0.2109, 0.173], ["H", "4e", 0.1666, 0.6109, 0.2813], ["H", "4e", 0.2422, 0.2003, 0.0295], ["H", "4e", 0.2706, 0.0091, 0.1041], ["H", "4e", 0.3124, 0.0601, 0.8716], ["H", "4e", 0.3254, 0.6484, 0.4413], ["Cu", "4e", 0.4986, 0.5164, 0.1148], ["C", "4e", 0.0324, 0.1505, 0.0803], ["C", "4e", 0.0812, 0.0025, 0.9116], ["C", "4e", 0.231, 0.5523, 0.375], ["Br", "4e", 0.2198, 0.0418, 0.4166], ["Br", "4e", 0.4543, 0.7186, 0.7242]], "relaxed_in": "r²SCAN+rVV10", "starting_structure": "a measured one from the Crystallography Open Database"}, "values": {"gap_slope_with_pressure_meV_per_GPa": 97.1, "gap_slope_with_log_volume_eV": -2.1, "least_direct_gap_slope_with_log_volume_eV": -2.15, "hydrostatic_bulk_modulus_GPa": 21.7}, "ground_state": {"method": "r²SCAN+rVV10", "program": "dft", "energy_above_hull_meV_per_atom": 77, "band_gap_eV": 2.59, "magnetic_order": "none"}, "notes_on_the_results": {"notes": ["With 2% less and more volume (steps of 0.02 in ln V), and the shape and atoms relaxed, the pressure changes by +0.46 and −0.40 GPa, which is a bulk modulus of 21.7 GPa. Each 1% of volume changes a by 0.46%, b by 0.24% and c by 0.29%, and the angles too.", "The r²SCAN+rVV10 gap changes by +42 meV when squeezed and by −42 meV when stretched, so dE/d ln V is −2.10 eV and dE/dP is 97.1 meV per GPa.", "The least direct gap changes by +43 meV when squeezed and by −43 meV when stretched, so its dE/d ln V is −2.15 eV and its dE/dP is 99.0 meV per GPa."]}, "run_times": {"this_property": ["r²SCAN+rVV10 relaxation in a fixed cell, 9 runs (60 atoms, 60 k-points): from 20 s (4 steps) to 90 s (6 steps) on 16 vCPUs, summing to 8.2 min.", "r²SCAN+rVV10 single point with band energies, 3 runs (60 atoms, 18 k-points): from 40 s (bands at 48 k-points) to 48 s (bands at 38 k-points) on 16 vCPUs (Intel Xeon), summing to 2.2 min.", "Together these used 2.8 vCPU-hours."]}}